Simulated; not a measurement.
{"formula": "Cs2Mg3Te4", "space_group": "Ibam", "property": "relaxed structure and formation energy", "method": {"name": "r²SCAN+rVV10", "program": "dft", "known_error": "On compounds with a large volume per atom in our tests, it missed measured formation enthalpies by 0.06 eV per atom and volumes by 1.7% on average. Its competing phases and elements may have used any of our builds. Put on one zero, their energies agreed within 0.13 meV per atom in nine of ten, but about one magnetic run in fifty ended in another state."}, "notes": ["A learned potential took the relaxation's first steps, and DFT finished it. No distortion of lower symmetry was looked for, except any that an order of spins or orbitals brings, so the crystal may be unstable against one.", "The values with spin–orbit coupling rest on a further run, with no atom moved. All the others leave it out.", "The hull is built from a list of measured and predicted phases of these elements, in the same method. Most of those were relaxed by a learned potential and then loosely by DFT, which in a few left the potential's cell as it was.", "A label such as Mg1 counts that element's sites, in the structure's order.", "The formation energy is relative to bcc Cs, hcp Mg and trigonal Te.", "Our list of phases has no other structure of this formula, so none was compared.", "The gap in r²SCAN+rVV10 is typically 20 to 30% too narrow, by our tests.", "With spin–orbit coupling a gap in r²SCAN+rVV10 is usually too narrow, so it needn't be nearer the real one than the gap without."], "values": {"formation_energy_eV_per_atom": -1.228, "energy_above_hull_meV_per_atom": 0, "cohesive_energy_eV_per_atom": 3.12, "band_gap_eV": 3.0, "gap_is_direct": true, "least_direct_gap_eV": 3.0, "density_g_per_cm3": 4.19, "volume_Å3_per_atom": 37.35, "magnetic_order": "none", "formation_energy_with_spin_orbit_eV_per_atom": -1.221, "band_gap_with_spin_orbit_eV": 2.85, "least_direct_gap_with_spin_orbit_eV": 2.97, "dimensions_of_bonding": 3, "is_polar": false, "nearest_neighbours_Å": {"Mg–Te": 2.78, "Cs–Te": 3.93}, "neighbours": {"Cs": "8 Te at 3.93 to 4.05 Å [CsTe₈ cube]", "Mg1": "4 Te at 2.80 Å [MgTe₄ tetrahedron, angles 105 to 115°]", "Mg2": "4 Te (2 at 2.78 and 2 at 2.84 Å) [MgTe₄ tetrahedron, angles 103 to 123°]", "Te": "3 Mg (1 at 2.78, 1 at 2.80 and 1 at 2.84 Å) and 4 Cs at 3.93 to 4.05 Å"}, "shortest_distances_of_other_pairs_Å": {"Mg–Mg": 3.36}, "lowest_mixture_of_other_formulas": [{"formula": "Cs2MgTe2", "space_group": "Ibam", "share_of_atoms": 0.556, "formation_energy_eV_per_atom": -1.29, "structure_is_from": "Alexandria"}, {"formula": "MgTe", "space_group": "P6_3mc", "share_of_atoms": 0.444, "formation_energy_eV_per_atom": -1.029, "structure_is_from": "the Materials Project"}], "energy_above_that_mixture_meV_per_atom": -55}, "structure": {"cell": {"a": 6.662, "b": 12.961, "c": 15.572}, "sites": [["Cs", "8j", 0.2315, 0.3792, 0], ["Mg", "4a", 0, 0, 0.25], ["Mg", "8g", 0, 0.2671, 0.25], ["Te", "16k", 0.2265, 0.1311, 0.1451]], "relaxed_in": "r²SCAN+rVV10", "before_relaxation": {"source": "a calculated one from the Open Quantum Materials Database", "space_group": "Ibam", "cell": {"a": 6.777, "b": 13.171, "c": 15.853}, "sites": [["Cs", "8j", 0.232, 0.3782, 0], ["Mg", "4a", 0, 0, 0.25], ["Mg", "8g", 0, 0.2672, 0.25], ["Te", "16k", 0.2248, 0.1318, 0.1469]]}}, "notes_on_the_results": {"notes": ["Through its 4 Te, Mg1 shares edges with 2 Mg, and corners with 4 Mg (Mg–Te–Mg 107°). Through its 4 Te, Mg2 shares edges with 3 Mg, and corners with 2 Mg (Mg–Te–Mg 107°). That count leaves out Cs.", "The relaxed crystal is itself among the listed phases, one from OQMD.", "No moments survive from a start with parallel spins.", "The band gap is direct, at the zone-boundary point k = (0, 0, 1). Here k is in the reciprocal axes of the conventional cell."]}, "run_times": {"relaxation_and_ground_state": ["The learned potential PET-MAD, first guess at the structure, which DFT may not use (18 atoms): 16 s on 4 vCPUs (AMD EPYC).", "r²SCAN+rVV10 single point (18 atoms, 24 k-points, spin-polarised): 12 s on 16 vCPUs (AMD EPYC).", "r²SCAN+rVV10 single point (18 atoms, 12 k-points): 7 s on 4 vCPUs (AMD EPYC).", "r²SCAN+rVV10 relaxation (18 atoms, 24 k-points, 5 steps): 19 s on 4 vCPUs (Intel Xeon 6975P-C).", "r²SCAN+rVV10 relaxation (18 atoms, 72 k-points, 2 steps): 11 s on 16 vCPUs (AMD EPYC).", "r²SCAN+rVV10 single point with band energies (18 atoms, 24 k-points, bands at 29 k-points): 16 s on 16 vCPUs (AMD EPYC).", "r²SCAN+rVV10 single point with band energies (18 atoms, 24 k-points, bands at 11 k-points): 19 s on 4 vCPUs (Intel Xeon 6975P-C).", "r²SCAN+rVV10+SOC single point with band energies, 2 runs (18 atoms, 12 k-points): 14 s (bands at 10 k-points) and 25 s (with a search for the band edges over many further k-points) on 16 vCPUs (AMD EPYC).", "Together these used 25 vCPU-minutes."]}}